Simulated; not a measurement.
{"formula": "K2Li(NH2)3", "space_group": "P4_2/m", "property": "lattice thermal conductivity", "of": {"temperature_K": 300}, "method": {"name": "the phonons' Boltzmann equation with three-phonon, four-phonon and isotope scattering, and wave-like tunnelling between branches, on forces from r²SCAN", "program": "The DFT code, phono3py 4.13 and FourPhonon 1.3, with our own scripts for the force constants", "known_error": "In our tests near 300 K, some in PBEsol, crystals that were too anharmonic for this method or had imaginary modes came out at 0.3 to 4 times the measured value."}, "notes": ["An element's sites are numbered in the order in which the structure lists them.", "Wavevectors q are in the reciprocal axes of the conventional cell.", "The remaining notes are on the crystal's structure and ground state.", "The gap in r²SCAN is typically 20 to 30% too narrow, by our tests."], "caution": "Some of these results are doubtful; see the notes after them.", "structure": {"cell": {"a": 6.843, "c": 11.667}, "sites": [["K", "2a", 0, 0, 0], ["K", "2f", 0.5, 0.5, 0.25], ["K", "4i", 0, 0.5, 0.1531], ["Li", "4j", 0.3613, 0.3503, 0], ["N", "4j", 0.2979, 0.6457, 0], ["N", "8k", 0.1968, 0.7157, 0.3511], ["H", "8k", 0.0648, 0.6563, 0.3731], ["H", "8k", 0.1585, 0.8181, 0.2913], ["H", "8k", 0.2635, 0.3231, 0.4319]], "relaxed_in": "r²SCAN", "starting_structure": "a measured one from the Crystallography Open Database"}, "values": {"conductivity_W_per_m_K": null}, "ground_state": {"method": "r²SCAN", "program": "dft", "energy_above_hull_meV_per_atom": 2, "magnetic_order": "none"}, "notes_on_the_results": {"notes": ["The conductivity isn't settled, since at 300 K the calculated widths of its phonons are on average 99.6% of their frequencies, counting none as over 100%, and we trust this perturbation theory only up to 8%. Without four-phonon scattering, whose calculated rates are unsure once they are so high, the mean width would be 9.7%. The fitted force constants give no imaginary phonon.", "The solution itself came to 2.48 W/(m K), as a mean over directions. That and the figures below may be far off, and count as no values. In our tests, crystals that were too anharmonic mostly came out at 0.4 to 0.9 times their measured conductivities, but CuI at 4 times. The force constants were fitted to the forces in 36 randomly displaced supercells, with Born charges found by perturbation theory with r²SCAN.", "By direction, the solution came to 2.23 W/(m K) in the plane of a and b, and 2.99 along c.", "The heat capacity is 2.30 MJ/(m³ K). In displacements as large as classical thermal motion's, the cubic forces are 24% of the harmonic ones. The strongest bonds set that figure, which says little of a loosely held atom. Over all the modes, most of which carry little heat, the phonons' widths are on average 99.6% of their frequencies, and would be 9.7% without four-phonon scattering. Four-phonon collisions make 98% of the scattering of those that carry the heat.", "Half of the heat is carried by phonons below 41 cm⁻¹, and nine tenths below 96, in a spectrum that reaches 3454 and whose widest gap runs from 1572 to 3370. Half is carried by free paths of over 0.12 nm, in modes that hold 0.38% of the heat capacity. Half is carried by phonons that are faster than 2.4 km/s, and half by those that live longer than 0.05 ps. These medians follow whichever modes still carry the heat, so more scattering can raise them.", "By frequency, 42% of the heat is carried below 40 cm⁻¹, and from there, in steps of 20 cm⁻¹, the shares are 40, 5, 3, 2, 2 and 1%, with 4% above 160. By branch, counted from the lowest at each wavevector, the first 6 carry 17, 35, 24, 5, 3 and 1%, and the other 138 together 14%.", "These are the 8 modes with the largest shares of the heat on this mesh of 75 wavevectors, each with its number of equivalent wavevectors, its frequency, speed and lifetime, and their joint share: branch 3 at q = (1/5, 0, 0), ×4, 44 cm⁻¹, 4.2 km/s, 0.07 ps, 15.1%; branch 2 at q = (1/5, 0, 0), ×4, 28 cm⁻¹, 2.7 km/s, 0.14 ps, 12.8%; branch 2 at q = (1/5, 0, 1/3), ×8, 37 cm⁻¹, 2.5 km/s, 0.05 ps, 7.0%; branch 3 at q = (0, 0, 1/3), ×2, 40 cm⁻¹, 4.1 km/s, 0.06 ps, 6.0%; branch 1 at q = (1/5, 0, 1/3), ×8, 32 cm⁻¹, 2.1 km/s, 0.04 ps, 4.2%; branch 2 at q = (0, 0, 1/3), ×2, 25 cm⁻¹, 2.4 km/s, 0.11 ps, 4.2%; branch 1 at q = (0, 0, 1/3), ×2, 25 cm⁻¹, 2.4 km/s, 0.11 ps, 4.2%; branch 1 at q = (1/5, 0, 0), ×4, 23 cm⁻¹, 2.4 km/s, 0.05 ps, 3.8%. The modes nearest Γ also stand for the longer waves that the mesh misses, so their shares, and those of the lowest frequencies, depend on the mesh. The four-phonon rates are sampled at random, so the lifetime and share of a mode that is scattered mostly that way can be far off.", "It would be 19% higher without four-phonon scattering, the same with one isotope of each element, and the same by relaxation times. Tunnelling between modes gives 100% of it, or 2.5 W/(m K), which is left out of the shares of the heat above. In grains of 100 nm, whose walls scatter every phonon, it is 2.48 W/(m K), or 100% as much. That includes 2.5 W/(m K) of tunnelling, which was calculated again with the walls' scattering added to the modes' widths. Of the heat in those grains, tunnelling aside, half is carried below 41 cm⁻¹ and nine tenths below 96, and the lowest three branches carry 77%. With tunnelling, the conductivity within such a grain is 2.23 W/(m K) along a, 2.23 along b and 2.99 along c. Tunnelling isn't calculated again for the mean values without four-phonon scattering and with one isotope of each element, but is held at 2.5 W/(m K).", "By the fitted force constants, the lowest optical mode at Γ is 60 cm⁻¹, moving the atoms mostly perpendicular to c, with 79% of its kinetic energy on K (54% on K1 and 21% on K3) and 13% on N; and the lowest mode of the waves that double the cell, at Z, is 33 cm⁻¹, moving the atoms mostly perpendicular to c, with 61% of its kinetic energy on K (29% on K3 and 20% on K2) and 30% on N (21% on N2). Under 40 cm⁻¹ the fit can be off by tens of cm⁻¹, and can hide a weak instability. A mode can be low because its atoms are heavy, so these shares needn't show which atom is held most loosely.", "At 300 K its phonons are strongly damped. Heat then also shifts their frequencies, which is left out, and can change the value by a third or more. The widths and the four-phonon share may be too high, and the conductivity too low, since the crystal has stiff bonds, with phonons up to 3454 cm⁻¹, and where such bonds swing, as in a molecular ion, this method can overstate four-phonon scattering. Hydrogen's zero-point motion is large, and its effect on the force constants is left out. In our test, r²SCAN gave LiH 1.5 times its measured conductivity, and NaH 3 times a pressed pellet's.", "A separate calculation of its harmonic spectrum, by frozen waves, found no imaginary mode at its own wavevectors."]}, "run_times": {"this_property": ["Drawing of randomly displaced supercells: 5 s on 4 vCPUs (AMD EPYC).", "r²SCAN single point, 40 runs: from 7 s (144 atoms, 2 k-points) to 36 s (240 atoms, 6 k-points) on 16 vCPUs (AMD EPYC), summing to 9.0 min.", "r²SCAN DFPT permittivity and Born charges with their ground state (48 atoms, 36 k-points, further k-points of its own for the field's response): 23 s on 16 vCPUs (AMD EPYC).", "phono3py and FourPhonon, phonon Boltzmann transport with three-phonon scattering and randomly sampled four-phonon processes, after a fit of force constants to given forces (48 atoms, 75 three-phonon q-points): 7.8 min on 16 vCPUs (AMD EPYC).", "Together these used 4.6 vCPU-hours."]}}